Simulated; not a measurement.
{"formula": "C18H14BrNO2S", "space_group": "P-1", "property": "relaxed structure and formation energy", "method": {"name": "r²SCAN+rVV10", "program": "dft", "known_error": "On molecular and organic crystals with hydrogen in our tests, none with a Hubbard U, it put 14 formation energies 0.1 eV per atom below their measured enthalpies, and made volumes 5% too small, on average. Its competing phases and elements may have used any of our builds. Put on one zero, their energies agreed within 0.13 meV per atom in nine of ten, but about one magnetic run in fifty ended in another state."}, "notes": ["The hull is built from a list of measured and predicted phases of these elements, in the same method. Most of those were relaxed by a learned potential and then loosely by DFT, which in a few left the potential's cell as it was.", "The formation energy leaves out zero-point energy, which matters with so much hydrogen.", "The cohesive energy is relative to free atoms, and not to free molecules.", "An organic compound can lie far above the hull and still keep, since its bonds change only over high barriers.", "The groups are judged by their atoms' distances, and leave out bonds to metals.", "A label such as C1 counts that element's sites, in the structure's order.", "The formation energy is relative to graphite, H₂ molecules, O₂ molecules, N₂ molecules, orthorhombic S₈ and solid Br₂.", "Our list of phases has no other structure of this formula, so none was compared.", "In a crystal of molecules, the gap in r²SCAN+rVV10 was typically 35 to 45% narrower than by G₀W₀ in our tests."], "values": {"formation_energy_eV_per_atom": -0.083, "energy_above_hull_meV_per_atom": 239, "cohesive_energy_eV_per_atom": 5.12, "band_gap_eV": 3.21, "gap_is_direct": true, "least_direct_gap_eV": 3.21, "density_g_per_cm3": 1.69, "volume_Å3_per_atom": 10.33, "magnetic_order": "none", "covalent_groups_of_non_metals_per_formula_unit": {"C18H14BrNO2S": 1}, "dimensions_of_bonding": 0, "is_polar": false, "nearest_neighbours_Å": {"C–H": 1.08, "C–O": 1.21, "C–N": 1.33, "C–C": 1.39, "N–S": 1.64, "C–Br": 1.9}, "neighbours": {"C1, C7 and C10": "3 C at 1.39 to 1.48 Å", "C2": "1 N at 1.33 Å and 2 C at 1.43 and 1.47 Å", "C3, C8, C11, C12, C14, C15, C16, C17 and C18": "1 H at 1.08 Å and 2 C at 1.39 to 1.40 Å (C–C–C 118 to 121°)", "C4": "2 C at 1.39 and 1.46 Å (132° apart) and 1 S at 1.71 Å", "C5": "3 H at 1.09 Å and 1 C at 1.50 Å", "C6": "2 O at 1.21 and 1.34 Å (125° apart) and 1 C at 1.48 Å", "C9": "2 H at 1.09 Å (109° apart), 1 O at 1.46 Å and 1 C at 1.50 Å (O–C–C 109°)", "C13": "2 C at 1.39 Å (122° apart) and 1 Br at 1.90 Å", "H1, H2, H3, H4, H5, H6, H7, H8, H9, H10, H11, H12, H13 and H14": "1 C at 1.08 to 1.09 Å", "O1": "2 C at 1.34 and 1.46 Å (117° apart)", "O2": "1 C at 1.21 Å", "N": "1 C at 1.33 Å and 1 S at 1.64 Å (C–N–S 110°)", "S": "1 N at 1.64 Å and 1 C at 1.71 Å (N–S–C 96°)", "Br": "1 C at 1.90 Å"}, "lowest_mixture_of_other_formulas": [{"formula": "C", "share_of_atoms": 0.446}, {"formula": "CH4", "space_group": "I-43m", "share_of_atoms": 0.203, "formation_energy_eV_per_atom": -0.258, "structure_is_from": "the Materials Project"}, {"formula": "H2O", "space_group": "R-3", "share_of_atoms": 0.162, "formation_energy_eV_per_atom": -1.067, "structure_is_from": "the Materials Project"}, {"formula": "NH4Br", "space_group": "P-43m", "share_of_atoms": 0.162, "formation_energy_eV_per_atom": -0.6, "structure_is_from": "the Materials Project"}, {"formula": "S", "share_of_atoms": 0.027}], "energy_above_that_mixture_meV_per_atom": 239}, "structure": {"cell": {"a": 9.557, "b": 9.039, "c": 9.617, "alpha": 99.44, "beta": 110.13, "gamma": 92.61}, "sites": [["C", "2i", 0.0308, 0.2376, 0.4242], ["C", "2i", 0.0526, 0.2131, 0.2825], ["C", "2i", 0.1047, 0.8409, 0.3324], ["C", "2i", 0.1102, 0.8248, 0.5909], ["C", "2i", 0.1119, 0.4948, 0.9063], ["C", "2i", 0.1475, 0.3133, 0.5686], ["C", "2i", 0.1841, 0.2669, 0.2503], ["C", "2i", 0.1769, 0.843, 0.2299], ["C", "2i", 0.1947, 0.4883, 0.7982], ["C", "2i", 0.1845, 0.8303, 0.482], ["C", "2i", 0.2145, 0.1836, 0.1298], ["C", "2i", 0.2746, 0.4017, 0.3299], ["C", "2i", 0.3308, 0.8375, 0.2791], ["C", "2i", 0.3328, 0.2332, 0.0907], ["C", "2i", 0.3401, 0.8265, 0.528], ["C", "2i", 0.394, 0.45, 0.2912], ["C", "2i", 0.423, 0.3663, 0.1712], ["C", "2i", 0.4144, 0.8307, 0.4274], ["H", "2i", -0.0149, 0.8487, 0.2953], ["H", "2i", 0.0082, 0.546, 0.8654], ["H", "2i", 0.0856, 0.3826, 0.9242], ["H", "2i", 0.1145, 0.8485, 0.1133], ["H", "2i", 0.144, 0.0802, 0.0663], ["H", "2i", 0.1827, 0.5624, 1.0152], ["H", "2i", 0.2307, 0.6009, 0.7872], ["H", "2i", 0.2505, 0.4715, 0.4201], ["H", "2i", 0.2919, 0.4255, 0.8304], ["H", "2i", 0.3538, 0.1677, -0.0036], ["H", "2i", 0.4044, 0.817, 0.6431], ["H", "2i", 0.4639, 0.5541, 0.3534], ["H", "2i", 0.4657, 0.1742, 0.5373], ["H", "2i", 0.5146, 0.4056, 0.1398], ["O", "2i", 0.0931, 0.4142, 0.6488], ["O", "2i", 0.2767, 0.2852, 0.6079], ["N", "2i", 0.0634, 0.8623, 0.8332], ["S", "2i", 0.1994, 0.909, 0.7761], ["Br", "2i", 0.4298, 0.838, 0.1385]], "relaxed_in": "r²SCAN+rVV10", "before_relaxation": {"source": "a measured one from the Crystallography Open Database", "space_group": "P-1", "cell": {"a": 9.537, "b": 9.591, "c": 9.782, "alpha": 102.39, "beta": 108.95, "gamma": 91.48}, "sites": [["C", "2i", 0.0222, 0.2324, 0.4225], ["C", "2i", 0.0449, 0.2091, 0.2817], ["C", "2i", 0.1104, 0.8463, 0.3395], ["C", "2i", 0.1158, 0.8279, 0.5924], ["C", "2i", 0.1168, 0.4933, 0.9012], ["C", "2i", 0.1378, 0.3054, 0.5659], ["C", "2i", 0.1765, 0.2625, 0.2518], ["C", "2i", 0.1813, 0.8471, 0.2366], ["C", "2i", 0.1896, 0.4874, 0.7898], ["C", "2i", 0.1902, 0.8332, 0.4828], ["C", "2i", 0.2174, 0.1795, 0.1383], ["C", "2i", 0.2576, 0.394, 0.3294], ["C", "2i", 0.3332, 0.8386, 0.2796], ["C", "2i", 0.337, 0.2278, 0.1041], ["C", "2i", 0.3436, 0.826, 0.5219], ["C", "2i", 0.3775, 0.4406, 0.2938], ["C", "2i", 0.4162, 0.3582, 0.1811], ["C", "2i", 0.416, 0.8292, 0.4211], ["H", "2i", 0.0075, 0.8547, 0.3127], ["H", "2i", 0.0234, 0.5349, 0.87], ["H", "2i", 0.0975, 0.397, 0.9116], ["H", "2i", 0.127, 0.8533, 0.1393], ["H", "2i", 0.1635, 0.0901, 0.0846], ["H", "2i", 0.1813, 0.5518, 0.996], ["H", "2i", 0.2182, 0.585, 0.7861], ["H", "2i", 0.2314, 0.4517, 0.4062], ["H", "2i", 0.2802, 0.4387, 0.8172], ["H", "2i", 0.3641, 0.1709, 0.0276], ["H", "2i", 0.3986, 0.8189, 0.6187], ["H", "2i", 0.4326, 0.5295, 0.3474], ["H", "2i", 0.4805, 0.1749, 0.5516], ["H", "2i", 0.4967, 0.3911, 0.1568], ["O", "2i", 0.0876, 0.4096, 0.6434], ["O", "2i", 0.2605, 0.272, 0.6054], ["N", "2i", 0.0673, 0.8644, 0.8327], ["S", "2i", 0.2034, 0.9094, 0.7761], ["Br", "2i", 0.4308, 0.8376, 0.1389]]}}, "measured": ["Measured at 223 K: a = 9.537 Å, b = 9.591 Å, c = 9.782 Å, α = 102.39°, β = 108.95° and γ = 91.48° (Seo et al., Organic letters, 2016; COD 1555794). The relaxed volume is 7.0% smaller. In the measured cell, the relaxed fractional coordinates put every atom but H within 0.20 Å of its measured place, and every H within 0.36 Å. A measured place of H is often rough, above all where it was found with X-rays, which hardly see H and put it too near the atom that it is bonded to."], "notes_on_the_results": {"notes": ["DFT reaches this structure both by itself and after a learned potential has taken the relaxation's first steps. No distortion of lower symmetry was looked for, except any that an order of spins or orbitals brings, so the crystal may be unstable against one.", "Its volume ends 7% smaller than in the measured structure from which it began. The calculation leaves out thermal and zero-point expansion.", "The strongest bonds, judged by their lengths, form separate C₁₈H₁₄O₂NSBr groups, and the shortest contact between those is H–H at 2.24 Å. Between atoms other than H it is C–C at 3.23 Å.", "No moments survive from a start with parallel spins.", "The band gap is direct, at the zone-boundary point k = (0.5, 0.5, −0.5). The valence bands are as high at a point near k = (0.34, −0.2, 0.32), to within 0.01 eV. Here k is in the reciprocal axes of the conventional cell."]}, "run_times": {"relaxation_and_ground_state": ["The learned potential PET-MAD, first guess at the structure, which DFT may not use (74 atoms): 30 s on 4 vCPUs (Intel Xeon).", "r²SCAN+rVV10 single point, 2 runs (74 atoms, 18 k-points, spin-polarised): 21 to 30 s each on 16 vCPUs.", "r²SCAN+rVV10 relaxation, 5 runs (74 atoms): from 12 s (8 k-points, 2 steps) to 65 s (18 k-points, 15 steps) on 16 vCPUs, summing to 2.8 min.", "r²SCAN+rVV10 single point with band energies, 3 runs (74 atoms, 18 k-points): from 15 s (bands at 15 k-points) to 85 s (bands at 78 k-points) on 16 vCPUs, summing to 2.2 min.", "Together these used 96 vCPU-minutes."]}}